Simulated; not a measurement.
{"formula": "ZrTi3Nb", "space_group": "C2/m", "property": "electric field gradients and quadrupole couplings", "method": {"name": "r²SCAN", "program": "dft", "known_error": "In our tests on 74 crystals, none a known magnet or with a U, 83 quadrupole couplings lay typically 10% from the measured ones, but small ones can be far off, and in four salts with nearly degenerate d orbitals Fe's Mössbauer splittings were mostly 1.6 to 3 times too large."}, "notes": ["The gradients are for atoms at rest. Vzz is the tensor's principal value of largest size. A coupling is the size of eQVzz/h, for the isotope's tabulated quadrupole moment Q (Stone, IAEA, INDC(NDS)-0833, 2021). A site's number counts its element's sites in the structure's order.", "The gradients are those of the magnetic state, whose order, uneven filling of the orbitals or slight distortion can give a site a gradient or an asymmetry that the structure's symmetry forbids. Where it makes a site's atoms differ, the largest is given. An NQR line leaves out the hyperfine field of that order, which would split it."], "caution": "Some of these results are doubtful; see the notes after them.", "values": {"sites": {"Zr": {"Vzz_1e21_V_per_m2": -3.31, "asymmetry": 0.27, "isotope": "91Zr", "quadrupole_coupling_size_MHz": 14.1, "highest_NQR_line_MHz": 4.16}, "Ti1": {"Vzz_1e21_V_per_m2": 1.92, "asymmetry": 0.47, "isotope": "49Ti", "quadrupole_coupling_size_MHz": 11.5, "highest_NQR_line_MHz": 2.41}, "Ti2": {"Vzz_1e21_V_per_m2": 1.09, "asymmetry": 0.14, "isotope": "49Ti", "quadrupole_coupling_size_MHz": 6.52, "highest_NQR_line_MHz": 1.39}, "Ti3": {"Vzz_1e21_V_per_m2": 1.26, "asymmetry": 0.88, "isotope": "49Ti", "quadrupole_coupling_size_MHz": 7.54, "highest_NQR_line_MHz": 1.48}, "Nb": {"Vzz_1e21_V_per_m2": 6.61, "asymmetry": 0.06, "Vzz_axis": "at 44° to its shortest bond (to Ti)", "isotope": "93Nb", "quadrupole_coupling_size_MHz": 51.1, "highest_NQR_line_MHz": 8.52}}}, "structure": {"cell": {"a": 17.353, "b": 3.396, "c": 6.518, "beta": 102.82}, "sites": [["Zr", "4i", 0.1913, 0, 0.3361], ["Ti", "4i", 0.0073, 0, 0.2302], ["Ti", "4i", 0.1983, 0, 0.8405], ["Ti", "4i", 0.4116, 0, 0.4367], ["Nb", "4i", 0.4003, 0, 0.9969]], "relaxed_in": "r²SCAN", "starting_structure": "a calculated one from the Alexandria database"}, "ground_state": {"method": "r²SCAN", "program": "dft", "energy_above_hull_meV_per_atom": 97, "magnetic_order": "antiferromagnetic", "kind_of_order_is_decided_in_this_method": false}, "notes_on_the_results": {"notes": ["By Löwdin's projections, Nb's d orbitals hold 4.64 electrons, and dxy + dx²−y² − (dxz + dyz)/2 − dz² is +0.03, with z along the axis of Vzz. These counts move charge from anions to cations, so they compare only between sites with like neighbours, and to about 0.03 electron. A positive imbalance makes Vzz more positive, but uneven p orbitals, which aren't counted, often outweigh it.", "At Zr, Ti1, Ti2 and Ti3, a coarser mesh of k-points may change the gradient by up to a quarter, or by 0.04 × 10²¹ V/m² where it is small.", "Where the asymmetry is near 1, Vzz's sign and axis say little.", "The remaining notes are on the crystal's structure and ground state.", "The magnetic order is undecided, since the lowest states are too close to rank with confidence. DFT often gives a metal weak moments that the real one lacks, so this one's may not be real.", "In its magnetic order, a distortion strains the crystal by up to 0.5% and shifts atoms by up to 0.01 Å, which is averaged out in the structure that is given."]}, "run_times": {"this_property": ["r²SCAN single point with electric field gradients, 2 runs (20 atoms, spin-polarised): 2.0 min (240 k-points) and 3.8 min (560 k-points) on 16 vCPUs (AMD EPYC).", "r²SCAN single point (20 atoms, 280 k-points, spin-polarised): 5.8 min on 16 vCPUs (Intel Xeon).", "Together these used 3.1 vCPU-hours."]}}